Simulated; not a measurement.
{"formula": "Mg8NiIn5", "space_group": "I-4", "property": "electric field gradients and quadrupole couplings", "method": {"name": "r²SCAN", "program": "our DFT code", "known_error": "In our tests on 74 crystals, 83 quadrupole couplings of various elements lay typically 10% from the measured ones, and within 25% four times in five, though small ones can be far off."}, "notes": ["The gradients are for atoms at rest. Vzz is the tensor's principal value of largest size. A coupling is the size of eQVzz/h, for the isotope's tabulated quadrupole moment Q (Stone, IAEA, INDC(NDS)-0833, 2021). A site's number counts its element's sites in the structure's order.", "Spin–orbit coupling is left out, which can move the gradients at and beside In. In our tests it moved some heavy elements' by next to nothing, and Bi's in Bi₂Se₃ by over half.", "The gradient at Ni is less sure than the known error says. In our repeats of gradients over 0.3 × 10²¹ V/m² that passed our other checks, our DFT code's and VASP's sizes differed by over a quarter at 17 of 48 sites of Ni and 12 of 44 of Ir, against 4% of all others."], "caution": "Some of these results are doubtful; see the notes after them.", "structure": {"cell": {"a": 8.436, "c": 8.847}, "sites": [["Mg", "8g", 0.0674, 0.1655, 0.2326], ["Mg", "8g", 0.0764, 0.2889, 0.9065], ["Ni", "2a", 0, 0, 0], ["In", "2c", 0, 0.5, 0.25], ["In", "8g", 0.0967, 0.2346, 0.5629]], "relaxed_in": "r²SCAN", "starting_structure": "a calculated one from the Alexandria database"}, "values": {"sites": {"Mg1": {"Vzz_1e21_V_per_m2": -1.65, "asymmetry": 0.56, "isotope": "25Mg", "quadrupole_coupling_size_MHz": 7.92, "highest_NQR_line_MHz": 2.25}, "Mg2": {"Vzz_1e21_V_per_m2": -1.05, "asymmetry": 0.2, "isotope": "25Mg", "quadrupole_coupling_size_MHz": 5.06, "highest_NQR_line_MHz": 1.51}, "Ni": {"Vzz_1e21_V_per_m2": -0.35, "asymmetry": 0.0, "isotope": "61Ni", "quadrupole_coupling_size_MHz": 1.37, "highest_NQR_line_MHz": 0.687}, "In1": {"Vzz_1e21_V_per_m2": 12.4, "asymmetry": 0.0, "Vzz_axis": "along c", "isotope": "115In", "quadrupole_coupling_size_MHz": 231, "highest_NQR_line_MHz": 38.5}, "In2": {"Vzz_1e21_V_per_m2": -8.49, "asymmetry": 0.31, "Vzz_axis": "at 28° to its shortest bond (to Mg)", "isotope": "115In", "quadrupole_coupling_size_MHz": 158, "highest_NQR_line_MHz": 26.2}}}, "ground_state": {"method": "r²SCAN", "program": "our DFT code", "energy_above_hull_meV_per_atom": 89, "magnetic_order": "none"}, "notes_on_the_results": {"notes": ["By Löwdin's projections, In1's p orbital along the axis of Vzz holds 0.74 electrons, and the two across it 0.99 each on average; In2's p orbital along the axis of Vzz holds 1.09 electrons, and the two across it 0.91 each on average. These counts move charge from anions to cations, so they compare only between sites with like neighbours, and to about 0.03 electron. In our tests such counts followed large changes of a gradient, but not always those of about 10%.", "At Mg1, Mg2 and Ni, a coarser mesh of k-points may change the gradient by up to a quarter, or by 0.04 × 10²¹ V/m² where it is small."]}, "run_times": {"this_property": ["Our DFT code, r²SCAN single point with electric field gradients, 2 runs (14 atoms): 18 s (288 k-points) and 40 s (9×9×9 k-mesh) on 16 vCPUs (Intel Xeon).", "Our DFT code, r²SCAN single point (14 atoms, 288 k-points): 20 s on 16 vCPUs (Intel Xeon).", "Together these used 21 vCPU-minutes."]}}